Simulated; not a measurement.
{"property": "energy of a planar fault", "host": "ZnO", "host_structure": "wurtzite", "fault": "I1 stacking fault on (0 0 0 1)", "condition": "−2% of biaxial strain", "series": ["The I1 stacking fault on (0 0 0 1) in wurtzite ZnO, by biaxial strain"], "definition": "The energy is the excess over the perfect crystal, for each unit of the fault's area. The strain lies in the fault's plane, and the crystal is free along the normal.", "method": "r²SCAN, with plane waves and PAW, in a periodic cell of 38 atoms with no vacuum, and one fault in its 51 Å. The stacking defines the structure, so none was searched for. The atoms and the cell relaxed along the normal, keeping the threefold symmetry. The plane waves faded out smoothly about a cutoff of 540 eV, with Gaussian smearing of 0.01 eV, and energies are taken to zero width. It was relaxed on 9×9×1 k-points, and its energy is on 15×15×1. The DFT code's search for lower electronic states ran on each final structure, and included magnetic ones. HSE06, PBEsol and LDA repeated it as single points on r²SCAN's structures, at 510, 510 and 510 eV. The structures were scaled by 0.999 for PBEsol and 0.986 for LDA, which brings the pure host to that functional's own volume. HSE06 took the coarser mesh, and its energies add r²SCAN's change from that to the finer one. TASK gave band edges alone. There is no spin–orbit coupling, and no vibration or temperature. Neighbours are listed out to 2.40 Å, or to 1.22 times the nearest one's distance if that is more.", "known_errors": "Against measured intrinsic, I2 and single Shockley faults in 20 semiconductors, the median error was 10% (6 mJ/m²) in r²SCAN, 11% in HSE06, 18% in PBEsol and 29% in LDA. r²SCAN missed by a factor of 1.7 to 4.6 in ZnO, where it was low, and in GaN, InN, BeO, ZnS and ZnSe, where it was high. Other stackings' energies weren't checked. Cells half as long again moved 14 faults' energies by 1.2 mJ/m² (0.5%) on average, and at most by 9 (2.5%). The effect of strain or of carriers hasn't been checked against measurements.", "fault_energy_mJ_per_m2": {"r2SCAN": 24.0, "HSE06": 28.9, "PBEsol": 18.5, "LDA": 18.2}, "agreement": "The methods agree on the sign. They span 10.7, or 48% of their mean size.", "band_edges": {"about": "These are one-electron levels of the repeated cell, with no exciton. Each shift is from the perfect crystal's edge, aligned by the atoms' potentials midway between faults, and a narrowing over the gap means that the bands overlap. r²SCAN looked for the edges at the crystal's valleys and along lines of the plane's zone, and the other functionals took its best k-points, which are in the cell's first two reciprocal vectors. A share is a level's within 5 Å of a fault's middle, where 21% of the atoms lie. A level that the fault binds weakly or repels depends on the faults' spacing, and on the field that their steps of potential leave between them. A shift away from the gap comes from the repetition, and a lone fault has none. Against 12 measured falls of an exciton's energy at stacking faults, HSE06's narrowing had a median error of 23% (0.03 eV). It was within 15% for six of seven faults in 4H-SiC and 78% too large for the (4,1) fault, and 31 to 52% too small in GaN, ZnO and GaAs. Other boundaries' levels weren't checked. Cells half as long again moved five narrowings by 0.02 eV (14%) on average, and more than doubled 3C-SiC's, which is polar.", "HSE06": {"perfect_gap_eV": 2.523, "narrowing_eV": 0.014, "last_filled_level": {"shift_eV": 0.007, "share_near_a_fault": 0.22, "k_in_the_plane": [0.0, 0.0]}, "first_empty_level": {"shift_eV": -0.008, "share_near_a_fault": 0.24, "k_in_the_plane": [0.0, 0.0]}}, "r2SCAN": {"perfect_gap_eV": 1.232, "narrowing_eV": 0.012, "last_filled_level": {"shift_eV": 0.005, "share_near_a_fault": 0.2, "k_in_the_plane": [0.0, 0.0]}, "first_empty_level": {"shift_eV": -0.007, "share_near_a_fault": 0.23, "k_in_the_plane": [0.0, 0.0]}}, "TASK": {"perfect_gap_eV": 2.184, "narrowing_eV": 0.017, "last_filled_level": {"shift_eV": 0.008, "share_near_a_fault": 0.21, "k_in_the_plane": [0.0, 0.0]}, "first_empty_level": {"shift_eV": -0.009, "share_near_a_fault": 0.25, "k_in_the_plane": [0.0, 0.0]}}, "agreement_on_the_narrowing": "The methods agree on the sign. They span 0.005, or 35% of their mean size."}, "rise_in_an_electron's_potential_energy_across_the_fault_towards_the_cation_face_eV": {"r2SCAN": -0.055, "HSE06": -0.063, "PBEsol": -0.048, "LDA": -0.047}, "at_the_fault_r2SCAN": {"energy_for_each_cell_of_the_plane_meV": 13.1, "area_of_that_cell_ang2": 8.71, "on_the_coarser_mesh_mJ_per_m2": 24.0, "expansion_along_the_normal_ang": 0.007, "layers_by_cubic_or_hexagonal_stacking": "hhhhhhhhhchhhhhhhhh", "nearest_inequivalent_atoms": [{"element": "O", "height_ang": -4.34, "stacking": "hexagonal", "neighbours_ang": "3 Zn at 1.958, 1 Zn at 1.963", "bader_charge_e": -1.29}, {"element": "Zn", "height_ang": -3.64, "stacking": "hexagonal", "neighbours_ang": "3 O at 1.958, 1 O at 1.963", "bader_charge_e": 1.29}, {"element": "O", "height_ang": -1.68, "stacking": "hexagonal", "neighbours_ang": "4 Zn at 1.960", "bader_charge_e": -1.29}, {"element": "Zn", "height_ang": -0.98, "stacking": "cubic", "neighbours_ang": "3 O at 1.959, 1 O at 1.966", "bader_charge_e": 1.29}, {"element": "O", "height_ang": 0.98, "stacking": "cubic", "neighbours_ang": "3 Zn at 1.958, 1 Zn at 1.966", "bader_charge_e": -1.29}, {"element": "Zn", "height_ang": 1.68, "stacking": "hexagonal", "neighbours_ang": "3 O at 1.958, 1 O at 1.963", "bader_charge_e": 1.29}, {"element": "O", "height_ang": 3.64, "stacking": "hexagonal", "neighbours_ang": "3 Zn at 1.958, 1 Zn at 1.963", "bader_charge_e": -1.29}, {"element": "Zn", "height_ang": 4.34, "stacking": "hexagonal", "neighbours_ang": "3 O at 1.958, 1 O at 1.963", "bader_charge_e": 1.29}]}, "perfect_crystal_r2SCAN": {"space_group": "P6_3mc (186)", "unstrained_cell_to_which_the_indices_refer": {"a_ang": 3.236, "b_ang": 3.236, "c_ang": 5.212, "alpha": 90.0, "beta": 90.0, "gamma": 120.0}, "bulk_modulus_at_fixed_shape_and_sites_GPa": 150, "unstrained_gap_eV": 1.26, "stress_xx_yy_zz_GPa_tension_positive": [-4.6, -4.6, 0.0], "atoms": [{"element": "O", "neighbours_ang": "3 Zn at 1.958, 1 Zn at 1.963", "bader_charge_e": -1.29}, {"element": "Zn", "neighbours_ang": "3 O at 1.958, 1 O at 1.963", "bader_charge_e": 1.29}]}, "structure_r2SCAN": {"space_group": "R3m (160)", "cell_ang": [[3.171, 0.0, 0.0], [1.585, 2.746, 0.0], [-1.585, 0.915, 50.505]], "atoms_ang": ["Zn 0.000 0.000 -0.004", "O 1.585 2.746 1.960", "Zn 1.585 0.915 2.654", "O 1.585 0.915 4.617", "Zn 1.585 2.746 5.312", "O 1.585 2.746 7.275", "Zn 1.585 0.915 7.970", "O 1.585 0.915 9.933", "Zn 1.585 2.746 10.628", "O 1.585 2.746 12.591", "Zn 1.585 0.915 13.286", "O 1.585 0.915 15.249", "Zn 1.585 2.746 15.944", "O 1.585 2.746 17.907", "Zn 1.585 0.915 18.601", "O 1.585 0.915 20.565", "Zn 1.585 2.746 21.259", "O 1.585 2.746 23.222", "Zn 1.585 0.915 23.919", "O 1.585 0.915 25.885", "Zn 0.000 1.831 26.580", "O 0.000 1.831 28.543", "Zn 1.585 0.915 29.238", "O 1.585 0.915 31.201", "Zn 0.000 1.831 31.896", "O 0.000 1.831 33.859", "Zn 1.585 0.915 34.554", "O 1.585 0.915 36.517", "Zn 0.000 1.831 37.212", "O 0.000 1.831 39.175", "Zn 1.585 0.915 39.870", "O 1.585 0.915 41.833", "Zn 0.000 1.831 42.527", "O 0.000 1.831 44.491", "Zn 1.585 0.915 45.185", "O 1.585 0.915 47.148", "Zn 0.000 1.831 47.843", "O 0.000 1.831 49.806"]}, "run_times": ["r²SCAN relaxation of the perfect crystal, in the DFT code (4 atoms): 13 s on 8 vCPUs (AMD EPYC).", "r²SCAN relaxation of a fault, with single points of it and of the perfect crystal, in the DFT code (38 atoms): 539 s on 16 vCPUs (Intel Xeon).", "HSE06 single points on r²SCAN's structures, in the DFT code (38 atoms): 693 s on 16 vCPUs (AMD EPYC).", "PBEsol search for the perfect crystal's volume, in the DFT code (4 atoms): 4 s on 8 vCPUs (AMD EPYC).", "PBEsol single points on r²SCAN's structures, in the DFT code (38 atoms): 582 s on 16 vCPUs (Intel Xeon).", "LDA search for the perfect crystal's volume, in the DFT code (4 atoms): 6 s on 8 vCPUs (AMD EPYC).", "LDA single points on r²SCAN's structures, in the DFT code (38 atoms): 168 s on 16 vCPUs (AMD EPYC).", "TASK single points on r²SCAN's structures, in the DFT code (38 atoms): 430 s on 16 vCPUs (AMD EPYC 9755)."]}